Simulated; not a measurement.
{"formula": "BaGe3Se4", "space_group": "Pm", "property": "band gap", "method": {"name": "HSE06, without phonons or spin–orbit coupling, but for the values that name the coupling", "program": "dft", "known_error": "In our tests on 150 semiconductors to which it gave 1 to 4 eV, HSE06 missed the measured gap by 0.3 eV on average, and was up to about 1 eV too narrow in ionic ones."}, "notes": ["Coordinates of k are in the reciprocal axes of the conventional cell."], "structure": {"cell": {"a": 4.53, "b": 4.014, "c": 11.561, "beta": 89.14}, "sites": [["Ba", "1a", 0, 0, 0], ["Ge", "1a", 0.2051, 0, 0.4902], ["Ge", "1b", 0.5513, 0.5, 0.2983], ["Ge", "1b", 0.8157, 0.5, 0.7665], ["Se", "1a", 0.4659, 0, 0.7715], ["Se", "1a", 0.9234, 0, 0.2956], ["Se", "1b", 0.4973, 0.5, 0.0871], ["Se", "1b", 0.874, 0.5, 0.5562]], "relaxed_in": "r²SCAN+rVV10", "starting_structure": "a calculated one from the Open Quantum Materials Database"}, "values": {"band_gap_eV": 1.02, "gap_type": "direct", "valence_top_at": "zone-boundary point k = (0.5, 0, 0)", "conduction_bottom_at": "zone-boundary point k = (0.5, 0, 0)", "least_direct_gap_eV": 1.02, "band_gap_with_spin_orbit_eV": 0.99}, "ground_state": {"method": "r²SCAN+rVV10", "program": "dft", "energy_above_hull_meV_per_atom": 107, "band_gap_eV": 0.76, "magnetic_order": "none"}, "notes_on_the_results": {"notes": ["The gap with spin–orbit coupling is HSE06's, less the 0.03 eV that the coupling takes from the gap in r²SCAN on this structure."]}, "run_times": {"this_property": ["HSE06 single point with band energies (8 atoms, 72 k-points, bands at 3 k-points): 28 s on 16 vCPUs (AMD EPYC).", "r²SCAN single point, 2 runs (8 atoms): 11 s (50 k-points) and 19 s (192 k-points) on 4 vCPUs (AMD EPYC).", "r²SCAN single point with band energies (8 atoms, 100 k-points, bands at 190 k-points): 12 s on 16 vCPUs (AMD EPYC).", "r²SCAN single point with band energies (8 atoms, 100 k-points, bands at 5 k-points): 13 s on 4 vCPUs (AMD EPYC).", "r²SCAN+SOC single point with band energies (8 atoms, 72 k-points, with a search for the band edges over many further k-points): 49 s on 16 vCPUs (AMD EPYC).", "Together these used 27 vCPU-minutes.", "Of these, the runs added for a study of the band edges with spin–orbit coupling (methods run: r²SCAN, r²SCAN+SOC) used 19 vCPU-minutes.", "A calculation may also rest on runs that weren't added for it."]}}